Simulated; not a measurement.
{"formula": "InAlTe2", "space_group": "I4/mcm", "property": "phonon spectrum", "method": {"name": "harmonic phonons by finite displacements in r²SCAN+rVV10", "program": "Our DFT code for the forces and phonopy 4.13 for the dynamical matrices, with our own scripts for the force constants, their interpolation and the sums", "known_error": "In our tests of r²SCAN, 11 of 136 crystals with a measured structure had an imaginary mode, and in 7 crystals whose lowest mode was at 20i to 73i cm⁻¹, VASP's lay within 9 cm⁻¹ of it. Those tests had phonopy's usual interpolation, and not this one, which hasn't been tested against measurement. It's least sure for the softest sound waves, which it can make too stiff or too soft, above all in layers, chains or molecules."}, "notes": ["The force constants are from frozen waves at 4 distinct wavevectors, on a superlattice that is at least 13 Å across.", "The electrons are smeared by 0.15 eV, which weakens any anomaly that comes from the Fermi surface.", "The zone's boundary is listed only where a wave doubles the cell.", "In a metal an imaginary mode can depend on the functional: in our test on a compound without moments, one of about 70i cm⁻¹ in r²SCAN was a real 75 in PBEsol.", "The k-points can move a metal's low modes far: in our tests a denser mesh raised one by half in one metal, and made a large imaginary one real in another.", "A negative frequency is an imaginary one.", "Wavevectors q are in the reciprocal axes of the conventional cell. After ≡ comes the shortest equivalent one.", "The values leave out spin–orbit coupling."], "caution": "Some of these results are doubtful; see the notes after them.", "values": {"has_imaginary_modes": true, "most_imaginary_frequency_cm-1": -33, "most_imaginary_at": "Γ", "highest_frequency_cm-1": 347, "optical_frequencies_at_gamma_cm-1": [-33, -17, -17, -10, 41, 41, 80, 80, 80, 83, 83, 83, 113, 120, 145, 258, 258, 280, 302, 302, 343], "frequencies_at_zone_boundary_cm-1": {"q = (1/2, 1/2, 0)": [-27, -18, 7, 21, 37, 45, 57, 60, 61, 69, 70, 71, 85, 85, 94, 112, 122, 144, 257, 259, 281, 302, 320, 345], "q = (0, 0, 1) ≡ (1, 0, 0)": [-26, -20, -20, 41, 41, 58, 58, 62, 62, 69, 69, 73, 82, 83, 83, 112, 129, 143, 258, 258, 281, 317, 317, 347], "q = (1/2, 0, 1/2)": [22, 22, 29, 29, 48, 48, 58, 58, 64, 64, 70, 70, 78, 78, 91, 91, 138, 138, 261, 261, 308, 308, 321, 321]}, "dispersion_cm-1": {"(ζ, 0, 0)": {"ζ = 0": [-33, -17, -17, -10, 0, 0, 0, 41, 41, 80, 80, 80, 83, 83, 83, 113, 120, 145, 258, 258, 280, 302, 302, 343], "ζ = 1/4*": [-30, -16, -16, 17, 20, 22, 27, 44, 48, 78, 78, 79, 80, 84, 87, 113, 121, 145, 258, 258, 281, 304, 305, 343], "ζ = 1/2*": [-28, -14, -13, 30, 41, 42, 47, 48, 58, 73, 76, 76, 76, 85, 88, 112, 124, 144, 257, 259, 281, 310, 311, 345], "ζ = 3/4*": [-27, -17, -16, 38, 44, 54, 55, 57, 64, 70, 71, 72, 79, 84, 86, 112, 128, 143, 258, 259, 281, 315, 315, 346], "ζ = 1": [-26, -20, -20, 41, 41, 58, 58, 62, 62, 69, 69, 73, 82, 83, 83, 112, 129, 143, 258, 258, 281, 317, 317, 347]}, "(ζ, ζ, 0)": {"ζ = 0": [-33, -17, -17, -10, 0, 0, 0, 41, 41, 80, 80, 80, 83, 83, 83, 113, 120, 145, 258, 258, 280, 302, 302, 343], "ζ = 1/8*": [-31, -17, -16, 9, 14, 14, 21, 41, 47, 78, 79, 80, 81, 83, 87, 113, 120, 145, 258, 258, 281, 302, 305, 343], "ζ = 1/4*": [-29, -16, -11, 16, 28, 30, 40, 42, 58, 74, 75, 76, 83, 84, 90, 112, 121, 144, 258, 258, 281, 302, 311, 344], "ζ = 3/8*": [-28, -17, 2, 20, 36, 40, 50, 53, 66, 69, 72, 72, 84, 85, 93, 112, 122, 144, 257, 259, 281, 302, 317, 345], "ζ = 1/2": [-27, -18, 7, 21, 37, 45, 57, 60, 61, 69, 70, 71, 85, 85, 94, 112, 122, 144, 257, 259, 281, 302, 320, 345]}, "(0, 0, ζ)": {"ζ = 0": [-33, -17, -17, -10, 0, 0, 0, 41, 41, 80, 80, 80, 83, 83, 83, 113, 120, 145, 258, 258, 280, 302, 302, 343], "ζ = 1/4*": [-8, -8, 21, 21, 24, 30, 46, 47, 47, 69, 69, 78, 79, 88, 88, 93, 134, 140, 259, 259, 295, 304, 304, 337], "ζ = 1/2*": [-1, -1, 32, 32, 47, 55, 55, 57, 64, 64, 71, 73, 73, 83, 88, 88, 133, 141, 261, 261, 309, 309, 319, 321], "ζ = 3/4*": [-17, -17, 22, 39, 39, 54, 54, 63, 66, 70, 71, 71, 78, 84, 84, 104, 130, 143, 260, 260, 294, 314, 314, 340], "ζ = 1": [-26, -20, -20, 41, 41, 58, 58, 62, 62, 69, 69, 73, 82, 83, 83, 112, 129, 143, 258, 258, 281, 317, 317, 347]}}, "density_of_states": {"bin_width_cm-1": 20, "percent_of_modes": [5, 9, 15, 20, 11, 2, 5, 3, 0, 0, 0, 0, 5, 3, 3, 10, 2, 2], "percent_imaginary": 5.3}, "mean_frequency_cm-1": null, "zero_point_energy_meV_per_atom": null, "vibrational_entropy_J_per_K_mol_atoms": null, "isochoric_heat_capacity_J_per_K_mol_atoms": null}, "structure": {"cell": {"a": 8.495, "c": 6.717}, "sites": [["In", "4a", 0, 0, 0.25], ["Al", "4b", 0, 0.5, 0.25], ["Te", "8h", 0.1695, 0.6695, 0]], "relaxed_in": "r²SCAN+rVV10", "starting_structure": "a calculated one, made by putting other elements into a structure from the Materials Project or the Crystallography Open Database and relaxing it with the learned potential PET-OMat"}, "ground_state": {"method": "r²SCAN+rVV10", "program": "our DFT code", "energy_above_hull_meV_per_atom": 0, "magnetic_order": "none"}, "notes_on_the_results": {"notes": ["For the interpolation, each force constant is shared among its pair's periodic images, with weights that fall as the seventh power of their distance, and the shares are then adjusted to meet Born and Huang's conditions of rotational invariance and zero stress. That leaves the modes at the superlattice's own wavevectors as they were calculated.", "The imaginary modes weren't calculated again with more k-points, although too few can make one where the bands are steep.", "There are imaginary modes at 3 of the 4 wavevectors that were calculated. The lowest calculated mode is 33i cm⁻¹ at Γ. It has 71% of its kinetic energy on In and 26% on Te, and moves the atoms mostly along c. In moves furthest. So the crystal, as calculated, would distort at 0 K, unless zero-point motion prevents it. Heat can make such a structure stable, which harmonic phonons can't show.", "The sums over the modes don't count as values, since they need every mode to be real. With every imaginary mode, which is 5.3% of all, taken as a real one of the same size, the sums over the zone give a mean frequency of 123 cm⁻¹, a zero-point energy of 22.8 meV per atom, and at 298 K an entropy of 49.0 and a heat capacity of 23.8 J/(K·mol of atoms). The lowest gap in the spectrum runs from 113 to 120 cm⁻¹.", "It's calculated as a metal, without LO–TO splitting, so if the real crystal has a gap, the top of each band of modes may be too low.", "The dispersion's lines are in the reciprocal axes of the conventional cell, and run from Γ up to the wave that doubles the primitive cell. A point with * is interpolated, which is least sure for the lowest branches, and can make a real mode imaginary, or an imaginary one real.", "The remaining notes are on the crystal's structure and ground state.", "In r²SCAN+rVV10, a gap as narrow as this crystal's is often half the real one, or less."]}, "run_times": {"this_property": ["Our DFT code, r²SCAN+rVV10 single point (8 atoms, 360 k-points): 17 s on 4 vCPUs (AMD EPYC).", "Our DFT code, r²SCAN+rVV10 single point, 19 runs: from 21 s (8 atoms, 360 k-points) to 48 s (16 atoms, 180 k-points) on 16 vCPUs (AMD EPYC), summing to 11 min.", "phonopy, phonon spectrum and thermal properties from given force constants (8 atoms): 2 s on 4 vCPUs (Intel Xeon).", "phonopy, phonon spectrum and thermal properties from given force constants (8 atoms): 1 s on 1 vCPU (Intel Xeon).", "phonopy, phonon density of states from given force constants (8 atoms): 1 s on 1 vCPU (Intel Xeon).", "phonopy, phonon dispersion from given force constants (8 atoms): 1 s on 1 vCPU (Intel Xeon).", "Together these used 3.0 vCPU-hours."]}}